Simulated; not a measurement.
{"formula": "Na2Ni(SeO4)2·2H2O", "space_group": "P-1", "property": "electronic permittivity and Born charges", "method": {"name": "HSE06 perturbation theory, with the ions held, on the structure from r²SCAN+U (U = 2.4 eV on Ni), in its magnetic order", "program": "dft", "known_error": "In our tests of HSE06 on 15 magnetic insulators, beside four in which it gave no value or didn't finish, the electronic permittivity was typically 6% from the measured one, and no crystal's mean error was much over 10%, except in two compounds of Eu, whose values were 20 and 51% too high, but no tested crystal was molecular or hydrogen-bonded."}, "notes": ["The indices and the reflectance, at normal incidence, hold well below the gap and above the vibrations, and the polarisability is by Clausius and Mossotti's relation. A single permittivity is a mean over directions, and the single index and the reflectance follow from the mean electronic permittivity. The principal indices are listed lowest first, and the birefringence is their spread.", "Tensors have x along a and y in the plane of a and b, and a Born tensor is that of the atom at its site's listed position, with a row for each direction of the field. An element's sites are numbered in the structure's order.", "The structure's stability wasn't tested in HSE06.", "The remaining notes are on the crystal's structure and ground state.", "In our tests on oxides of divalent Mn or Ni, the gap in r²SCAN with a U was mostly too narrow, by up to 1.8 eV.", "r²SCAN+U can choose the wrong magnetic order, or give one to a crystal that really has none."], "values": {"electronic_permittivity": 2.67, "refractive_index": 1.63, "principal_refractive_indices": [1.6, 1.641, 1.656], "birefringence": 0.056, "reflectance_below_the_gap": 0.058, "electronic_polarisability_Å3_per_formula_unit": 17.2, "electronic_permittivity_tensor": [[2.7, 0.02, 0], [0.02, 2.65, 0.09], [0, 0.09, 2.65]], "born_charges_e": [{"site": "Na", "mean": 1.17, "tensor": [[1.14, 0.02, 0], [-0.01, 1.25, -0.1], [-0.08, -0.12, 1.13]]}, {"site": "Ni", "mean": 2.16, "tensor": [[2.67, -0.13, -0.27], [0.05, 1.75, -0.01], [0.09, 0.35, 2.05]]}, {"site": "H1", "mean": 0.7, "tensor": [[0.52, 0.25, 0], [0.45, 1.25, -0.21], [0.02, -0.12, 0.33]]}, {"site": "H2", "mean": 0.7, "tensor": [[0.41, -0.03, 0.04], [0.01, 0.62, 0.49], [0.07, 0.48, 1.06]]}, {"site": "Se", "mean": 3.27, "tensor": [[3.41, 0.12, 0.24], [-0.2, 3.13, 0.5], [-0.11, 0.22, 3.27]]}, {"site": "O1", "mean": -1.2, "tensor": [[-0.89, -0.08, -0.04], [-0.26, -1.39, 0.02], [-0.08, -0.06, -1.32]]}, {"site": "O2", "mean": -1.45, "tensor": [[-1.99, 0.02, 0.49], [0.12, -1.14, -0.15], [0.44, -0.14, -1.21]]}, {"site": "O3", "mean": -1.55, "tensor": [[-1.09, 0, 0.06], [0.07, -2.04, -0.54], [0.17, -0.57, -1.53]]}, {"site": "O4", "mean": -1.27, "tensor": [[-1.01, -0.03, -0.04], [0.02, -1.46, 0.25], [0.04, 0.32, -1.33]]}, {"site": "O5", "mean": -1.45, "tensor": [[-1.83, -0.21, -0.6], [-0.24, -1.09, -0.27], [-0.52, -0.19, -1.43]]}]}, "structure": {"cell": {"a": 5.49, "b": 5.918, "c": 7.148, "alpha": 108.65, "beta": 98.62, "gamma": 107.43}, "sites": [["Na", "2i", 0.3408, 0.7164, 0.2499], ["Ni", "1a", 0, 0, 0], ["H", "2i", 0.0835, 0.1523, 0.7053], ["H", "2i", 0.1385, 0.1245, 0.3886], ["Se", "2i", 0.3313, 0.669, 0.761], ["O", "2i", 0.0704, 0.9602, 0.2699], ["O", "2i", 0.0819, 0.6661, 0.8685], ["O", "2i", 0.2849, 0.367, 0.6285], ["O", "2i", 0.3504, 0.834, 0.617], ["O", "2i", 0.3956, 0.226, 0.0494]], "relaxed_in": "r²SCAN+U (U = 2.4 eV on Ni)", "starting_structure": "a measured one from the Crystallography Open Database"}, "ground_state": {"method": "r²SCAN+U", "program": "dft", "energy_above_hull_meV_per_atom": 0, "magnetic_order": "antiferromagnetic"}, "run_times": {"this_property": ["HSE06 single point (38 atoms, 8 k-points, spin-polarised): 42 s on 16 vCPUs (AMD EPYC).", "HSE06 DFPT permittivity and Born charges with their ground state (38 atoms, 8 k-points, further k-points of its own for the field's response, spin-polarised): 6.2 min on 32 vCPUs (AMD EPYC).", "Together these used 3.5 vCPU-hours."]}}